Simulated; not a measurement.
{"material": "amorphous Ga₀.₆La₀.₄O₁.₅ on GaN", "family": "amorphous insulators on GaN and silicon carbide", "design": {"channel": "GaN", "host": "Ga", "guest": "La", "share": 0.4, "nitrogen": 0}, "what": "one periodic stack of amorphous Ga₀.₆La₀.₄O₁.₅ and GaN(0001), with two interfaces", "formula": "Ga148La18H18N120O78", "method": "Quenched from the melt with the learned potential PET-MAD, and partly relaxed in r²SCAN with the channel's inner planes held. The barriers use this stack's line-up, HSE06 edges for the channel, and dielectric-dependent PBE0 edges for the vibrating glass. The channel is two mirrored halves, whose backs are capped with hydrogen and face each other across a gap.", "check_against_measurements": {"summary": "Barriers for holes were compared with 18 photoemission values from three groups, mostly of simple oxides on GaN. A change of insulator within one group's values was 0.63 eV off, against 1.03 eV for predicting no change, but among the metal oxides alone it was hardly better than predicting no change. Barriers for electrons failed the same check (1.6 eV off, no better than no change), and oxynitrides, the interface's own dipole and the other properties are unchecked.", "properties": {"barrier for holes": {"bar": "missed, with an error in a change of 0.63 eV, where 0.5 was allowed and predicting no change gives 1.03", "least_change_taken_as_resolved": "0.65 eV"}}, "failed": {"barrier for electrons": "an error in a change of 1.63 eV, against a bar of 0.50 and 1.60 for predicting no change"}}, "known_limit": "Against 12 measured cases on GaN and SiC, ten of this method's conduction edges were within about 0.8 eV, as often high as low. MgO's was about 3 eV too low, and that of an oxide of Al and Ti 1.5 eV too high. So a change in the barrier for electrons between insulators was no better than predicting none.", "caveats": ["By our own rule, a cell is partly crystallised if its cations' strongest Bragg peak is over half a perfect crystal's. Glassy ones have 0.15 to 0.4 of it, and some lie between.", "The hybrid's gaps of these glasses can miss those of real films by about 2 eV either way. Silica's is 9.9 eV against a measured 8.9 (Afanas'ev and Stesmans, 2000), and MgO's barriers on GaN are 2.3 eV for holes and 0.1 for electrons, against a measured 1.2 and 2.8 (Supardan and colleagues, 2019)."], "against_photoemission": "This very pair wasn't compared. In the check's Ga₂O₃ on GaN, the insulator's conduction edge over the channel's valence edge is 0.38 eV below one group's measured value, and the barrier for holes is within 0.1 eV of one group's measured value. This design may miss by another amount.", "quench_ps": 13.8, "partly_crystallised": false, "strongest_bragg_peak_of_the_cations": 0.176, "barriers_ev": {"electrons": 0.775, "holes": 1.267}, "r2scan_gap_at_one_k_point_ev": 2.334, "largest_force_left_ev_angstrom": 0.105, "structure_from_learned_potential": {"lattice_angstrom": [[9.567, 5.524, 0.0], [-9.567, 5.524, 0.0], [0.0, 0.0, 47.656]], "sites_fractional": [["Ga", 0.9977, 0.4991, 0.5894], ["Ga", 0.1702, 0.8289, 0.5866], ["Ga", 0.0028, 0.9973, 0.5887], ["Ga", 0.1654, 0.3335, 0.5891], ["Ga", 0.3347, 0.6649, 0.5866], ["Ga", 0.3381, 0.1605, 0.589], ["Ga", 0.4958, 0.4937, 0.5876], ["Ga", 0.6641, 0.8281, 0.5887], ["Ga", 0.498, 0.9954, 0.59], ["Ga", 0.6679, 0.3274, 0.5879], ["Ga", 0.8284, 0.6628, 0.5853], ["Ga", 0.8333, 0.1596, 0.5905], ["N", 0.165, 0.6602, 0.5742], ["N", 0.3352, 0.9962, 0.5743], ["N", 0.1705, 0.1668, 0.5767], ["N", 0.3316, 0.495, 0.5744], ["N", 0.5011, 0.8331, 0.5752], ["N", 0.5011, 0.3287, 0.5752], ["N", 0.6607, 0.6623, 0.5741], ["N", 0.8339, 0.9953, 0.5756], ["N", 0.6674, 0.1605, 0.5762], ["N", 0.8327, 0.4957, 0.5746], ["N", 0.001, 0.8302, 0.5752], ["N", 0.996, 0.3295, 0.5765], ["Ga", 0.1661, 0.6653, 0.5337], ["Ga", 0.3343, 0.0, 0.5339], ["Ga", 0.1676, 0.1671, 0.5349], ["Ga", 0.333, 0.499, 0.5338], ["Ga", 0.5005, 0.834, 0.5342], ["Ga", 0.5001, 0.3326, 0.5342], ["Ga", 0.6652, 0.6664, 0.5336], ["Ga", 0.8333, 0.9997, 0.5346], ["Ga", 0.6669, 0.1654, 0.5348], ["Ga", 0.8336, 0.4989, 0.5338], ["Ga", 0.0005, 0.8336, 0.534], ["Ga", 0.9992, 0.3327, 0.5349], ["N", 0.0, 0.5, 0.5208], ["N", 0.1667, 0.8333, 0.5208], ["N", 0.0, 0.0, 0.5208], ["N", 0.1667, 0.3333, 0.5208], ["N", 0.3333, 0.6667, 0.5208], ["N", 0.3333, 0.1667, 0.5208], ["N", 0.5, 0.5, 0.5208], ["N", 0.6667, 0.8333, 0.5208], ["N", 0.5, 0.0, 0.5208], ["N", 0.6667, 0.3333, 0.5208], ["N", 0.8333, 0.6667, 0.5208], ["N", 0.8333, 0.1667, 0.5208], ["Ga", 0.0, 0.5, 0.4798], ["Ga", 0.1667, 0.8333, 0.4798], ["Ga", 0.0, 0.0, 0.4798], ["Ga", 0.1667, 0.3333, 0.4798], ["Ga", 0.3333, 0.6667, 0.4798], ["Ga", 0.3333, 0.1667, 0.4798], ["Ga", 0.5, 0.5, 0.4798], ["Ga", 0.6667, 0.8333, 0.4798], ["Ga", 0.5, 0.0, 0.4798], ["Ga", 0.6667, 0.3333, 0.4798], ["Ga", 0.8333, 0.6667, 0.4798], ["Ga", 0.8333, 0.1667, 0.4798], ["N", 0.1667, 0.6667, 0.4663], ["N", 0.3333, 1.0, 0.4663], ["N", 0.1667, 0.1667, 0.4663], ["N", 0.3333, 0.5, 0.4663], ["N", 0.5, 0.8333, 0.4663], ["N", 0.5, 0.3333, 0.4663], ["N", 0.6667, 0.6667, 0.4663], ["N", 0.8333, 1.0, 0.4663], ["N", 0.6667, 0.1667, 0.4663], ["N", 0.8333, 0.5, 0.4663], ["N", 0.0, 0.8333, 0.4663], ["N", 1.0, 0.3333, 0.4663], ["Ga", 0.1667, 0.6667, 0.4253], ["Ga", 0.3333, 1.0, 0.4253], ["Ga", 0.1667, 0.1667, 0.4253], ["Ga", 0.3333, 0.5, 0.4253], ["Ga", 0.5, 0.8333, 0.4253], ["Ga", 0.5, 0.3333, 0.4253], ["Ga", 0.6667, 0.6667, 0.4253], ["Ga", 0.8333, 1.0, 0.4253], ["Ga", 0.6667, 0.1667, 0.4253], ["Ga", 0.8333, 0.5, 0.4253], ["Ga", 0.0, 0.8333, 0.4253], ["Ga", 1.0, 0.3333, 0.4253], ["N", 0.0, 0.5, 0.4118], ["N", 0.1667, 0.8333, 0.4118], ["N", 0.0, 0.0, 0.4118], ["N", 0.1667, 0.3333, 0.4118], ["N", 0.3333, 0.6667, 0.4118], ["N", 0.3333, 0.1667, 0.4118], ["N", 0.5, 0.5, 0.4118], ["N", 0.6667, 0.8333, 0.4118], ["N", 0.5, 0.0, 0.4118], ["N", 0.6667, 0.3333, 0.4118], ["N", 0.8333, 0.6667, 0.4118], ["N", 0.8333, 0.1667, 0.4118], ["Ga", 0.0, 0.5, 0.3708], ["Ga", 0.1667, 0.8333, 0.3708], ["Ga", 0.0, 0.0, 0.3708], ["Ga", 0.1667, 0.3333, 0.3708], ["Ga", 0.3333, 0.6667, 0.3708], ["Ga", 0.3333, 0.1667, 0.3708], ["Ga", 0.5, 0.5, 0.3708], ["Ga", 0.6667, 0.8333, 0.3708], ["Ga", 0.5, 0.0, 0.3708], ["Ga", 0.6667, 0.3333, 0.3708], ["Ga", 0.8333, 0.6667, 0.3708], ["Ga", 0.8333, 0.1667, 0.3708], ["N", 0.1667, 0.6667, 0.3573], ["N", 0.3333, 1.0, 0.3573], ["N", 0.1667, 0.1667, 0.3573], ["N", 0.3333, 0.5, 0.3573], ["N", 0.5, 0.8333, 0.3573], ["N", 0.5, 0.3333, 0.3573], ["N", 0.6667, 0.6667, 0.3573], ["N", 0.8333, 1.0, 0.3573], ["N", 0.6667, 0.1667, 0.3573], ["N", 0.8333, 0.5, 0.3573], ["N", 0.0, 0.8333, 0.3573], ["N", 1.0, 0.3333, 0.3573], ["H", 0.3333, 1.0, 0.3359], ["H", 0.1667, 0.1667, 0.3359], ["H", 0.3333, 0.5, 0.3359], ["H", 0.5, 0.8333, 0.3359], ["H", 0.6667, 0.6667, 0.3359], ["H", 0.6667, 0.1667, 0.3359], ["H", 0.8333, 0.5, 0.3359], ["H", 0.0, 0.8333, 0.3359], ["H", 1.0, 0.3333, 0.3359], ["Ga", 0.0005, 0.5013, 0.0004], ["Ga", 0.1668, 0.8355, 0.0006], ["Ga", 0.0003, 0.0006, 0.0016], ["Ga", 0.166, 0.3384, 0.9998], ["Ga", 0.3296, 0.6637, 0.9976], ["Ga", 0.3334, 0.1697, 0.0022], ["Ga", 0.5017, 0.5012, 0.0013], ["Ga", 0.6671, 0.8348, 0.0025], ["Ga", 0.495, 0.9937, 0.999], ["Ga", 0.6709, 0.3342, 0.0002], ["Ga", 0.8363, 0.6691, 0.9997], ["Ga", 0.833, 0.1674, 0.0034], ["N", 0.1672, 0.6678, 0.0133], ["N", 0.3337, 0.002, 0.0138], ["N", 0.1648, 0.1697, 0.0138], ["N", 0.3338, 0.5019, 0.0131], ["N", 0.4962, 0.8288, 0.0129], ["N", 0.5039, 0.3352, 0.0136], ["N", 0.6695, 0.6685, 0.0141], ["N", 0.8345, 0.0005, 0.0147], ["N", 0.6615, 0.1616, 0.0137], ["N", 0.8347, 0.5029, 0.0135], ["N", 0.0005, 0.8352, 0.0137], ["N", 0.0003, 0.335, 0.0145], ["Ga", 0.1672, 0.6667, 0.0542], ["Ga", 0.3337, 0.0, 0.0546], ["Ga", 0.1663, 0.1675, 0.0548], ["Ga", 0.3333, 0.5008, 0.0542], ["Ga", 0.4985, 0.8324, 0.0542], ["Ga", 0.5011, 0.3339, 0.0547], ["Ga", 0.6675, 0.6667, 0.0548], ["Ga", 0.8338, 1.0, 0.0554], ["Ga", 0.665, 0.1656, 0.0546], ["Ga", 0.8337, 0.5005, 0.0544], ["Ga", 0.0001, 0.8332, 0.0547], ["Ga", 0.0009, 0.3342, 0.055], ["N", 0.0, 0.5, 0.0679], ["N", 0.1667, 0.8333, 0.0679], ["N", 0.0, 0.0, 0.0679], ["N", 0.1667, 0.3333, 0.0679], ["N", 0.3333, 0.6667, 0.0679], ["N", 0.3333, 0.1667, 0.0679], ["N", 0.5, 0.5, 0.0679], ["N", 0.6667, 0.8333, 0.0679], ["N", 0.5, 0.0, 0.0679], ["N", 0.6667, 0.3333, 0.0679], ["N", 0.8333, 0.6667, 0.0679], ["N", 0.8333, 0.1667, 0.0679], ["Ga", 0.0, 0.5, 0.109], ["Ga", 0.1667, 0.8333, 0.109], ["Ga", 0.0, 0.0, 0.109], ["Ga", 0.1667, 0.3333, 0.109], ["Ga", 0.3333, 0.6667, 0.109], ["Ga", 0.3333, 0.1667, 0.109], ["Ga", 0.5, 0.5, 0.109], ["Ga", 0.6667, 0.8333, 0.109], ["Ga", 0.5, 0.0, 0.109], ["Ga", 0.6667, 0.3333, 0.109], ["Ga", 0.8333, 0.6667, 0.109], ["Ga", 0.8333, 0.1667, 0.109], ["N", 0.1667, 0.6667, 0.1224], ["N", 0.3333, 1.0, 0.1224], ["N", 0.1667, 0.1667, 0.1224], ["N", 0.3333, 0.5, 0.1224], ["N", 0.5, 0.8333, 0.1224], ["N", 0.5, 0.3333, 0.1224], ["N", 0.6667, 0.6667, 0.1224], ["N", 0.8333, 1.0, 0.1224], ["N", 0.6667, 0.1667, 0.1224], ["N", 0.8333, 0.5, 0.1224], ["N", 0.0, 0.8333, 0.1224], ["N", 1.0, 0.3333, 0.1224], ["Ga", 0.1667, 0.6667, 0.1635], ["Ga", 0.3333, 1.0, 0.1635], ["Ga", 0.1667, 0.1667, 0.1635], ["Ga", 0.3333, 0.5, 0.1635], ["Ga", 0.5, 0.8333, 0.1635], ["Ga", 0.5, 0.3333, 0.1635], ["Ga", 0.6667, 0.6667, 0.1635], ["Ga", 0.8333, 1.0, 0.1635], ["Ga", 0.6667, 0.1667, 0.1635], ["Ga", 0.8333, 0.5, 0.1635], ["Ga", 0.0, 0.8333, 0.1635], ["Ga", 1.0, 0.3333, 0.1635], ["N", 0.0, 0.5, 0.1769], ["N", 0.1667, 0.8333, 0.1769], ["N", 0.0, 0.0, 0.1769], ["N", 0.1667, 0.3333, 0.1769], ["N", 0.3333, 0.6667, 0.1769], ["N", 0.3333, 0.1667, 0.1769], ["N", 0.5, 0.5, 0.1769], ["N", 0.6667, 0.8333, 0.1769], ["N", 0.5, 0.0, 0.1769], ["N", 0.6667, 0.3333, 0.1769], ["N", 0.8333, 0.6667, 0.1769], ["N", 0.8333, 0.1667, 0.1769], ["Ga", 0.0, 0.5, 0.218], ["Ga", 0.1667, 0.8333, 0.218], ["Ga", 0.0, 0.0, 0.218], ["Ga", 0.1667, 0.3333, 0.218], ["Ga", 0.3333, 0.6667, 0.218], ["Ga", 0.3333, 0.1667, 0.218], ["Ga", 0.5, 0.5, 0.218], ["Ga", 0.6667, 0.8333, 0.218], ["Ga", 0.5, 0.0, 0.218], ["Ga", 0.6667, 0.3333, 0.218], ["Ga", 0.8333, 0.6667, 0.218], ["Ga", 0.8333, 0.1667, 0.218], ["N", 0.1667, 0.6667, 0.2314], ["N", 0.3333, 1.0, 0.2314], ["N", 0.1667, 0.1667, 0.2314], ["N", 0.3333, 0.5, 0.2314], ["N", 0.5, 0.8333, 0.2314], ["N", 0.5, 0.3333, 0.2314], ["N", 0.6667, 0.6667, 0.2314], ["N", 0.8333, 1.0, 0.2314], ["N", 0.6667, 0.1667, 0.2314], ["N", 0.8333, 0.5, 0.2314], ["N", 0.0, 0.8333, 0.2314], ["N", 1.0, 0.3333, 0.2314], ["H", 0.3333, 1.0, 0.2528], ["H", 0.1667, 0.1667, 0.2528], ["H", 0.3333, 0.5, 0.2528], ["H", 0.5, 0.8333, 0.2528], ["H", 0.6667, 0.6667, 0.2528], ["H", 0.6667, 0.1667, 0.2528], ["H", 0.8333, 0.5, 0.2528], ["H", 0.0, 0.8333, 0.2528], ["H", 1.0, 0.3333, 0.2528], ["O", 0.311, 0.7081, 0.7305], ["La", 0.2007, 0.734, 0.7706], ["O", 0.5546, 0.7295, 0.7061], ["Ga", 0.1695, 0.5172, 0.64], ["O", 0.009, 0.5737, 0.8526], ["O", 0.297, 0.3347, 0.812], ["La", 0.4897, 0.6458, 0.6588], ["Ga", 0.1662, 0.1798, 0.9492], ["O", 0.4006, 0.4136, 0.6877], ["Ga", 0.8329, 0.9723, 0.6411], ["La", 0.9926, 0.7168, 0.6526], ["O", 0.8361, 0.1594, 0.9645], ["Ga", 0.6859, 0.6414, 0.8819], ["Ga", 0.272, 0.9875, 0.8746], ["O", 0.1618, 0.8378, 0.9623], ["O", 0.07, 0.7129, 0.6966], ["O", 0.2053, 0.2066, 0.9122], ["Ga", 0.6787, 0.682, 0.9491], ["La", 0.8121, 0.4062, 0.8828], ["Ga", 0.7167, 0.9042, 0.7076], ["O", 0.3445, 0.1368, 0.6275], ["O", 0.5229, 0.5276, 0.9632], ["O", 0.1703, 0.9716, 0.6686], ["Ga", 0.2061, 0.1595, 0.8277], ["O", 0.4424, 0.9385, 0.7683], ["Ga", 0.8344, 0.0097, 0.9477], ["O", 0.8436, 0.0295, 0.9101], ["O", 0.832, 0.3508, 0.8023], ["O", 0.8201, 0.1296, 0.6299], ["La", 0.0179, 0.7927, 0.9221], ["O", 0.4963, 0.4776, 0.6269], ["La", 0.5656, 0.6518, 0.819], ["O", 0.9938, 0.6657, 0.7998], ["Ga", 0.9909, 0.5074, 0.8161], ["O", 0.0632, 0.365, 0.8402], ["O", 0.3737, 0.1867, 0.7553], ["O", 0.3119, 0.959, 0.9111], ["O", 0.5961, 0.8899, 0.8201], ["O", 0.5341, 0.2218, 0.6906], ["O", 0.3812, 0.4613, 0.7461], ["O", 0.8233, 0.7975, 0.7921], ["O", 0.7688, 0.0385, 0.774], ["O", 0.6507, 0.3795, 0.8466], ["O", 0.9902, 0.4744, 0.9623], ["O", 0.8256, 0.614, 0.8963], ["La", 0.9758, 0.8225, 0.8329], ["La", 0.0496, 0.9414, 0.7092], ["Ga", 0.2001, 0.0599, 0.7694], ["O", 0.667, 0.8256, 0.6278], ["La", 0.8459, 0.1411, 0.8216], ["O", 0.0022, 0.0188, 0.9608], ["La", 0.2393, 0.6579, 0.8696], ["O", 0.6958, 0.5343, 0.6746], ["Ga", 0.3164, 0.9645, 0.6469], ["O", 0.6065, 0.4286, 0.7904], ["O", 0.2434, 0.5737, 0.6754], ["O", 0.5018, 0.5117, 0.8663], ["O", 0.1747, 0.9086, 0.7472], ["O", 0.171, 0.1736, 0.7038], ["O", 0.6237, 0.4444, 0.7336], ["O", 0.697, 0.1923, 0.9157], ["Ga", 0.6497, 0.3096, 0.8117], ["Ga", 0.4454, 0.6543, 0.7375], ["O", 0.8396, 0.6908, 0.9608], ["O", 0.3174, 0.8902, 0.8483], ["Ga", 0.1336, 0.5119, 0.9352], ["O", 0.9667, 0.3718, 0.9148], ["O", 0.5972, 0.1278, 0.8199], ["O", 0.6938, 0.8477, 0.9633], ["O", 0.1868, 0.0117, 0.8065], ["Ga", 0.8658, 0.9426, 0.7675], ["O", 0.5312, 0.7288, 0.7713], ["La", 0.8192, 0.6167, 0.7601], ["O", 0.5441, 0.9328, 0.8777], ["La", 0.2197, 0.2024, 0.6546], ["O", 0.1746, 0.3453, 0.9605], ["O", 0.7499, 0.7479, 0.8505], ["O", 0.8044, 0.6435, 0.6234], ["La", 0.9552, 0.3443, 0.7496], ["O", 0.0822, 0.8915, 0.8767], ["O", 0.2997, 0.6546, 0.9583], ["Ga", 0.2988, 0.8184, 0.9431], ["O", 1.0, 0.9995, 0.6276], ["O", 0.4894, 0.9992, 0.6292], ["O", 0.026, 0.0921, 0.8408], ["O", 0.6167, 0.6784, 0.9136], ["O", 0.1212, 0.3919, 0.7235], ["Ga", 0.7059, 0.0579, 0.8937], ["O", 0.3284, 0.1679, 0.8577], ["Ga", 0.213, 0.4403, 0.8159], ["La", 0.4511, 0.0327, 0.7237], ["La", 0.6554, 0.1515, 0.6588], ["O", 0.6884, 0.3202, 0.9623], ["O", 0.3246, 0.1897, 0.964], ["O", 0.4618, 0.9617, 0.9606], ["La", 0.4019, 0.4525, 0.9202], ["O", 0.3405, 0.6141, 0.8298], ["O", 0.5375, 0.3401, 0.9019], ["O", 0.3671, 0.8963, 0.6812], ["Ga", 0.5611, 0.3991, 0.697], ["O", 0.0121, 0.5197, 0.6289], ["O", 0.8416, 0.9351, 0.6785], ["O", 0.2315, 0.4882, 0.9024], ["O", 0.675, 0.3314, 0.6273], ["O", 0.1586, 0.6815, 0.917], ["O", 0.9678, 0.5481, 0.7485], ["Ga", 0.8353, 0.3068, 0.9452], ["O", 0.3391, 0.6512, 0.6246], ["O", 0.1858, 0.8201, 0.6249], ["O", 0.0478, 0.0835, 0.7629], ["O", 0.8176, 0.1838, 0.8661], ["O", 0.6687, 0.0425, 0.7077], ["O", 0.8174, 0.8532, 0.7332], ["Ga", 0.4883, 0.338, 0.8651], ["Ga", 0.5074, 0.9675, 0.8415], ["Ga", 0.659, 0.4816, 0.638], ["O", 0.1153, 0.4865, 0.7894], ["Ga", 0.48, 0.3733, 0.7599], ["O", 0.1621, 0.3521, 0.6284], ["La", 0.4845, 0.1611, 0.9342], ["Ga", 0.2356, 0.7128, 0.6953], ["La", 0.05, 0.2381, 0.8841], ["Ga", 0.5789, 0.9116, 0.7814], ["Ga", 0.2586, 0.3554, 0.7156]]}, "structure_after_r2scan": {"lattice_angstrom": [[9.567, 5.524, 0.0], [-9.567, 5.524, 0.0], [0.0, 0.0, 47.656]], "sites_fractional": [["Ga", 0.9983, 0.4994, 0.5892], ["Ga", 0.1699, 0.8294, 0.5868], ["Ga", 0.0024, 0.9995, 0.5885], ["Ga", 0.1656, 0.3342, 0.5892], ["Ga", 0.3356, 0.6658, 0.5865], ["Ga", 0.3375, 0.1613, 0.5891], ["Ga", 0.4959, 0.4946, 0.5876], ["Ga", 0.6649, 0.8292, 0.5889], ["Ga", 0.4975, 0.9962, 0.5904], ["Ga", 0.668, 0.3287, 0.5883], ["Ga", 0.8296, 0.6642, 0.5856], ["Ga", 0.8323, 0.1608, 0.5904], ["N", 0.1657, 0.6613, 0.5741], ["N", 0.335, 0.9969, 0.5744], ["N", 0.171, 0.1682, 0.5764], ["N", 0.3318, 0.4956, 0.5742], ["N", 0.5021, 0.8346, 0.5753], ["N", 0.5013, 0.3294, 0.5752], ["N", 0.6616, 0.6634, 0.5742], ["N", 0.8333, 0.9966, 0.5754], ["N", 0.6665, 0.1616, 0.5762], ["N", 0.8331, 0.4967, 0.5746], ["N", 0.0014, 0.8319, 0.5752], ["N", 0.9962, 0.3299, 0.5763], ["Ga", 0.1662, 0.6656, 0.5338], ["Ga", 0.3343, 0.0001, 0.5341], ["Ga", 0.1678, 0.1675, 0.5349], ["Ga", 0.333, 0.499, 0.5339], ["Ga", 0.5008, 0.8345, 0.5344], ["Ga", 0.5002, 0.3327, 0.5344], ["Ga", 0.6654, 0.6666, 0.5338], ["Ga", 0.8331, 0.9998, 0.5346], ["Ga", 0.6666, 0.1655, 0.535], ["Ga", 0.8336, 0.499, 0.534], ["Ga", 0.0006, 0.8338, 0.5341], ["Ga", 0.9992, 0.3328, 0.535], ["N", 0.0, 0.5, 0.5208], ["N", 0.1667, 0.8333, 0.5208], ["N", 0.0, 0.0, 0.5208], ["N", 0.1667, 0.3333, 0.5208], ["N", 0.3333, 0.6667, 0.5208], ["N", 0.3333, 0.1667, 0.5208], ["N", 0.5, 0.5, 0.5208], ["N", 0.6667, 0.8333, 0.5208], ["N", 0.5, 0.0, 0.5208], ["N", 0.6667, 0.3333, 0.5208], ["N", 0.8333, 0.6667, 0.5208], ["N", 0.8333, 0.1667, 0.5208], ["Ga", 0.0, 0.5, 0.4798], ["Ga", 0.1667, 0.8333, 0.4798], ["Ga", 0.0, 0.0, 0.4798], ["Ga", 0.1667, 0.3333, 0.4798], ["Ga", 0.3333, 0.6667, 0.4798], ["Ga", 0.3333, 0.1667, 0.4798], ["Ga", 0.5, 0.5, 0.4798], ["Ga", 0.6667, 0.8333, 0.4798], ["Ga", 0.5, 0.0, 0.4798], ["Ga", 0.6667, 0.3333, 0.4798], ["Ga", 0.8333, 0.6667, 0.4798], ["Ga", 0.8333, 0.1667, 0.4798], ["N", 0.1667, 0.6667, 0.4663], ["N", 0.3333, 1.0, 0.4663], ["N", 0.1667, 0.1667, 0.4663], ["N", 0.3333, 0.5, 0.4663], ["N", 0.5, 0.8333, 0.4663], ["N", 0.5, 0.3333, 0.4663], ["N", 0.6667, 0.6667, 0.4663], ["N", 0.8333, 1.0, 0.4663], ["N", 0.6667, 0.1667, 0.4663], ["N", 0.8333, 0.5, 0.4663], ["N", 0.0, 0.8333, 0.4663], ["N", 1.0, 0.3333, 0.4663], ["Ga", 0.1667, 0.6667, 0.4253], ["Ga", 0.3333, 1.0, 0.4253], ["Ga", 0.1667, 0.1667, 0.4253], ["Ga", 0.3333, 0.5, 0.4253], ["Ga", 0.5, 0.8333, 0.4253], ["Ga", 0.5, 0.3333, 0.4253], ["Ga", 0.6667, 0.6667, 0.4253], ["Ga", 0.8333, 1.0, 0.4253], ["Ga", 0.6667, 0.1667, 0.4253], ["Ga", 0.8333, 0.5, 0.4253], ["Ga", 0.0, 0.8333, 0.4253], ["Ga", 1.0, 0.3333, 0.4253], ["N", 0.0, 0.5, 0.4118], ["N", 0.1667, 0.8333, 0.4118], ["N", 0.0, 0.0, 0.4118], ["N", 0.1667, 0.3333, 0.4118], ["N", 0.3333, 0.6667, 0.4118], ["N", 0.3333, 0.1667, 0.4118], ["N", 0.5, 0.5, 0.4118], ["N", 0.6667, 0.8333, 0.4118], ["N", 0.5, 0.0, 0.4118], ["N", 0.6667, 0.3333, 0.4118], ["N", 0.8333, 0.6667, 0.4118], ["N", 0.8333, 0.1667, 0.4118], ["Ga", 0.0, 0.5, 0.3708], ["Ga", 0.1667, 0.8333, 0.3708], ["Ga", 0.0, 0.0, 0.3708], ["Ga", 0.1667, 0.3333, 0.3708], ["Ga", 0.3333, 0.6667, 0.3708], ["Ga", 0.3333, 0.1667, 0.3708], ["Ga", 0.5, 0.5, 0.3708], ["Ga", 0.6667, 0.8333, 0.3708], ["Ga", 0.5, 0.0, 0.3708], ["Ga", 0.6667, 0.3333, 0.3708], ["Ga", 0.8333, 0.6667, 0.3708], ["Ga", 0.8333, 0.1667, 0.3708], ["N", 0.1667, 0.6667, 0.3573], ["N", 0.3333, 1.0, 0.3573], ["N", 0.1667, 0.1667, 0.3573], ["N", 0.3333, 0.5, 0.3573], ["N", 0.5, 0.8333, 0.3573], ["N", 0.5, 0.3333, 0.3573], ["N", 0.6667, 0.6667, 0.3573], ["N", 0.8333, 1.0, 0.3573], ["N", 0.6667, 0.1667, 0.3573], ["N", 0.8333, 0.5, 0.3573], ["N", 0.0, 0.8333, 0.3573], ["N", 1.0, 0.3333, 0.3573], ["H", 0.3333, 1.0, 0.3359], ["H", 0.1667, 0.1667, 0.3359], ["H", 0.3333, 0.5, 0.3359], ["H", 0.5, 0.8333, 0.3359], ["H", 0.6667, 0.6667, 0.3359], ["H", 0.6667, 0.1667, 0.3359], ["H", 0.8333, 0.5, 0.3359], ["H", 0.0, 0.8333, 0.3359], ["H", 1.0, 0.3333, 0.3359], ["Ga", 0.0009, 0.504, 0.0006], ["Ga", 0.1665, 0.8377, 0.0004], ["Ga", 0.9998, 0.0023, 0.0009], ["Ga", 0.1663, 0.3405, 0.9998], ["Ga", 0.3291, 0.6665, 0.9972], ["Ga", 0.3324, 0.171, 0.002], ["Ga", 0.5015, 0.5038, 0.0012], ["Ga", 0.6671, 0.8377, 0.0023], ["Ga", 0.4951, 0.9968, 0.9986], ["Ga", 0.6708, 0.3371, 0.0002], ["Ga", 0.836, 0.6714, 0.9994], ["Ga", 0.8336, 0.1706, 0.003], ["N", 0.1676, 0.6704, 0.0133], ["N", 0.3338, 0.0039, 0.0138], ["N", 0.164, 0.1709, 0.0138], ["N", 0.3339, 0.5048, 0.013], ["N", 0.4961, 0.8314, 0.0126], ["N", 0.5032, 0.3372, 0.0136], ["N", 0.6697, 0.6712, 0.014], ["N", 0.835, 0.0034, 0.0144], ["N", 0.6621, 0.1641, 0.0135], ["N", 0.835, 0.5056, 0.0136], ["N", 0.0003, 0.8375, 0.0136], ["N", 0.0007, 0.3374, 0.0145], ["Ga", 0.1673, 0.6671, 0.0541], ["Ga", 0.3337, 0.0003, 0.0544], ["Ga", 0.166, 0.1675, 0.0546], ["Ga", 0.3332, 0.5013, 0.0541], ["Ga", 0.4983, 0.8326, 0.054], ["Ga", 0.501, 0.3341, 0.0545], ["Ga", 0.6676, 0.6671, 0.0547], ["Ga", 0.834, 0.0004, 0.0552], ["Ga", 0.6649, 0.1657, 0.0544], ["Ga", 0.8337, 0.5011, 0.0544], ["Ga", 1.0, 0.8335, 0.0545], ["Ga", 0.0009, 0.3344, 0.0549], ["N", 0.0, 0.5, 0.0679], ["N", 0.1667, 0.8333, 0.0679], ["N", 0.0, 0.0, 0.0679], ["N", 0.1667, 0.3333, 0.0679], ["N", 0.3333, 0.6667, 0.0679], ["N", 0.3333, 0.1667, 0.0679], ["N", 0.5, 0.5, 0.0679], ["N", 0.6667, 0.8333, 0.0679], ["N", 0.5, 0.0, 0.0679], ["N", 0.6667, 0.3333, 0.0679], ["N", 0.8333, 0.6667, 0.0679], ["N", 0.8333, 0.1667, 0.0679], ["Ga", 0.0, 0.5, 0.109], ["Ga", 0.1667, 0.8333, 0.109], ["Ga", 0.0, 0.0, 0.109], ["Ga", 0.1667, 0.3333, 0.109], ["Ga", 0.3333, 0.6667, 0.109], ["Ga", 0.3333, 0.1667, 0.109], ["Ga", 0.5, 0.5, 0.109], ["Ga", 0.6667, 0.8333, 0.109], ["Ga", 0.5, 0.0, 0.109], ["Ga", 0.6667, 0.3333, 0.109], ["Ga", 0.8333, 0.6667, 0.109], ["Ga", 0.8333, 0.1667, 0.109], ["N", 0.1667, 0.6667, 0.1224], ["N", 0.3333, 1.0, 0.1224], ["N", 0.1667, 0.1667, 0.1224], ["N", 0.3333, 0.5, 0.1224], ["N", 0.5, 0.8333, 0.1224], ["N", 0.5, 0.3333, 0.1224], ["N", 0.6667, 0.6667, 0.1224], ["N", 0.8333, 1.0, 0.1224], ["N", 0.6667, 0.1667, 0.1224], ["N", 0.8333, 0.5, 0.1224], ["N", 0.0, 0.8333, 0.1224], ["N", 1.0, 0.3333, 0.1224], ["Ga", 0.1667, 0.6667, 0.1635], ["Ga", 0.3333, 1.0, 0.1635], ["Ga", 0.1667, 0.1667, 0.1635], ["Ga", 0.3333, 0.5, 0.1635], ["Ga", 0.5, 0.8333, 0.1635], ["Ga", 0.5, 0.3333, 0.1635], ["Ga", 0.6667, 0.6667, 0.1635], ["Ga", 0.8333, 1.0, 0.1635], ["Ga", 0.6667, 0.1667, 0.1635], ["Ga", 0.8333, 0.5, 0.1635], ["Ga", 0.0, 0.8333, 0.1635], ["Ga", 1.0, 0.3333, 0.1635], ["N", 0.0, 0.5, 0.1769], ["N", 0.1667, 0.8333, 0.1769], ["N", 0.0, 0.0, 0.1769], ["N", 0.1667, 0.3333, 0.1769], ["N", 0.3333, 0.6667, 0.1769], ["N", 0.3333, 0.1667, 0.1769], ["N", 0.5, 0.5, 0.1769], ["N", 0.6667, 0.8333, 0.1769], ["N", 0.5, 0.0, 0.1769], ["N", 0.6667, 0.3333, 0.1769], ["N", 0.8333, 0.6667, 0.1769], ["N", 0.8333, 0.1667, 0.1769], ["Ga", 0.0, 0.5, 0.218], ["Ga", 0.1667, 0.8333, 0.218], ["Ga", 0.0, 0.0, 0.218], ["Ga", 0.1667, 0.3333, 0.218], ["Ga", 0.3333, 0.6667, 0.218], ["Ga", 0.3333, 0.1667, 0.218], ["Ga", 0.5, 0.5, 0.218], ["Ga", 0.6667, 0.8333, 0.218], ["Ga", 0.5, 0.0, 0.218], ["Ga", 0.6667, 0.3333, 0.218], ["Ga", 0.8333, 0.6667, 0.218], ["Ga", 0.8333, 0.1667, 0.218], ["N", 0.1667, 0.6667, 0.2314], ["N", 0.3333, 1.0, 0.2314], ["N", 0.1667, 0.1667, 0.2314], ["N", 0.3333, 0.5, 0.2314], ["N", 0.5, 0.8333, 0.2314], ["N", 0.5, 0.3333, 0.2314], ["N", 0.6667, 0.6667, 0.2314], ["N", 0.8333, 1.0, 0.2314], ["N", 0.6667, 0.1667, 0.2314], ["N", 0.8333, 0.5, 0.2314], ["N", 0.0, 0.8333, 0.2314], ["N", 1.0, 0.3333, 0.2314], ["H", 0.3333, 1.0, 0.2528], ["H", 0.1667, 0.1667, 0.2528], ["H", 0.3333, 0.5, 0.2528], ["H", 0.5, 0.8333, 0.2528], ["H", 0.6667, 0.6667, 0.2528], ["H", 0.6667, 0.1667, 0.2528], ["H", 0.8333, 0.5, 0.2528], ["H", 0.0, 0.8333, 0.2528], ["H", 1.0, 0.3333, 0.2528], ["O", 0.3044, 0.699, 0.7303], ["La", 0.1992, 0.7336, 0.7695], ["O", 0.5565, 0.74, 0.7057], ["Ga", 0.1728, 0.5198, 0.6399], ["O", 0.9956, 0.5944, 0.8516], ["O", 0.2989, 0.3487, 0.8127], ["La", 0.4922, 0.6486, 0.6591], ["Ga", 0.1654, 0.1838, 0.9489], ["O", 0.4011, 0.4226, 0.6875], ["Ga", 0.8335, 0.979, 0.6414], ["La", 0.9926, 0.7084, 0.6536], ["O", 0.8386, 0.1672, 0.964], ["Ga", 0.6821, 0.6538, 0.8822], ["Ga", 0.2708, 0.998, 0.8745], ["O", 0.1623, 0.8444, 0.9623], ["O", 0.0711, 0.7189, 0.6981], ["O", 0.2049, 0.2172, 0.912], ["Ga", 0.6777, 0.6875, 0.949], ["La", 0.8055, 0.4202, 0.8831], ["Ga", 0.7186, 0.9158, 0.7082], ["O", 0.3398, 0.1372, 0.6275], ["O", 0.5232, 0.5323, 0.9632], ["O", 0.1568, 0.9661, 0.6673], ["Ga", 0.203, 0.1722, 0.8282], ["O", 0.442, 0.9397, 0.7669], ["Ga", 0.8322, 0.0156, 0.9471], ["O", 0.842, 0.0402, 0.9096], ["O", 0.8274, 0.3563, 0.804], ["O", 0.8144, 0.1319, 0.6295], ["La", 0.0186, 0.8085, 0.9224], ["O", 0.4984, 0.4813, 0.6266], ["La", 0.5672, 0.6622, 0.8188], ["O", 0.9961, 0.6716, 0.7984], ["Ga", 0.988, 0.5141, 0.8166], ["O", 0.0808, 0.4094, 0.8444], ["O", 0.3766, 0.194, 0.7574], ["O", 0.3127, 0.9719, 0.911], ["O", 0.5989, 0.904, 0.8193], ["O", 0.5384, 0.2331, 0.6908], ["O", 0.3767, 0.4655, 0.746], ["O", 0.8258, 0.8053, 0.7923], ["O", 0.772, 0.048, 0.7733], ["O", 0.6446, 0.3881, 0.8468], ["O", 0.9908, 0.4802, 0.9626], ["O", 0.8239, 0.63, 0.8971], ["La", 0.9749, 0.8197, 0.8332], ["La", 0.0488, 0.9427, 0.7098], ["Ga", 0.2003, 0.0658, 0.7702], ["O", 0.67, 0.8279, 0.6281], ["La", 0.8346, 0.146, 0.8218], ["O", 0.0001, 0.0217, 0.96], ["La", 0.2261, 0.6592, 0.8682], ["O", 0.6945, 0.5423, 0.6745], ["Ga", 0.3116, 0.9662, 0.6469], ["O", 0.607, 0.4404, 0.7906], ["O", 0.2442, 0.5828, 0.675], ["O", 0.4978, 0.5229, 0.8668], ["O", 0.175, 0.9138, 0.7481], ["O", 0.1947, 0.1732, 0.7048], ["O", 0.6199, 0.4532, 0.7338], ["O", 0.6968, 0.2024, 0.9158], ["Ga", 0.6442, 0.3176, 0.8122], ["Ga", 0.4481, 0.6593, 0.7372], ["O", 0.839, 0.6971, 0.9606], ["O", 0.3112, 0.8959, 0.8482], ["Ga", 0.1311, 0.5274, 0.9346], ["O", 0.964, 0.3878, 0.9142], ["O", 0.5858, 0.1337, 0.8186], ["O", 0.6939, 0.8539, 0.9632], ["O", 0.1765, 0.0206, 0.8076], ["Ga", 0.869, 0.9501, 0.7677], ["O", 0.5354, 0.7354, 0.7706], ["La", 0.82, 0.6192, 0.7605], ["O", 0.5462, 0.9483, 0.8764], ["La", 0.2143, 0.2003, 0.6549], ["O", 0.1753, 0.3475, 0.9609], ["O", 0.7498, 0.7557, 0.8504], ["O", 0.8082, 0.6459, 0.6236], ["La", 0.9554, 0.3389, 0.7502], ["O", 0.0813, 0.9055, 0.8767], ["O", 0.2985, 0.6625, 0.9579], ["Ga", 0.3007, 0.8295, 0.9426], ["O", 0.0004, 0.0128, 0.6269], ["O", 0.4858, 0.0002, 0.6294], ["O", 0.0261, 0.1232, 0.8405], ["O", 0.6136, 0.6894, 0.9141], ["O", 0.1043, 0.3676, 0.72], ["Ga", 0.7059, 0.0712, 0.8931], ["O", 0.3259, 0.1775, 0.8576], ["Ga", 0.2171, 0.4557, 0.8171], ["La", 0.4488, 0.0466, 0.7244], ["La", 0.6531, 0.1519, 0.6596], ["O", 0.6891, 0.3282, 0.9624], ["O", 0.3211, 0.1887, 0.9638], ["O", 0.4636, 0.9704, 0.9602], ["La", 0.3977, 0.4619, 0.9208], ["O", 0.3455, 0.6355, 0.8282], ["O", 0.5371, 0.3513, 0.902], ["O", 0.3639, 0.9061, 0.682], ["Ga", 0.5605, 0.4077, 0.6973], ["O", 0.0145, 0.52, 0.6285], ["O", 0.8452, 0.9533, 0.6791], ["O", 0.2294, 0.499, 0.9032], ["O", 0.6748, 0.3339, 0.6276], ["O", 0.1586, 0.6952, 0.9165], ["O", 0.9604, 0.5409, 0.7481], ["Ga", 0.8353, 0.3148, 0.9451], ["O", 0.3419, 0.6517, 0.6242], ["O", 0.1841, 0.8194, 0.6249], ["O", 0.05, 0.0894, 0.7615], ["O", 0.8175, 0.2013, 0.8659], ["O", 0.6682, 0.0525, 0.7083], ["O", 0.8186, 0.8623, 0.7331], ["Ga", 0.4832, 0.3484, 0.8655], ["Ga", 0.5009, 0.9741, 0.8405], ["Ga", 0.6598, 0.4849, 0.6381], ["O", 0.1099, 0.4851, 0.7902], ["Ga", 0.4781, 0.3818, 0.7607], ["O", 0.1633, 0.3538, 0.6283], ["La", 0.4855, 0.1719, 0.934], ["Ga", 0.2379, 0.7202, 0.6956], ["La", 0.049, 0.2546, 0.8847], ["Ga", 0.581, 0.9182, 0.7804], ["Ga", 0.2585, 0.3544, 0.7156]]}, "definitions": "The barrier for holes is the channel's valence edge less the insulator's, and that for electrons is the insulator's conduction edge less the channel's. By our own rule, the glass's valence edge passes over one filled level for every 20 anions, which in oxides usually puts it 0.2 to 0.7 eV under the highest, and with nitrogen can put it further. Its conduction edge passes over up to as many empty levels that are spread over fewer than ten atoms.", "run_times": ["r²SCAN and HSE06 on the channel's crystal (4 atoms): 11 s on 16 vCPUs (Intel Xeon).", "melt, quench and vibrations of the glass with PET-MAD, 6 runs (105 atoms): 949 to 1,960 s each on 4 vCPUs (AMD EPYC, Intel Xeon).", "r²SCAN relaxation of the glass in the DFT code, 6 runs (105 atoms): 133 to 322 s each on 16 vCPUs (AMD EPYC).", "levels of the glass in the DFT code, once with HSE06 and twice with dielectric-dependent PBE0, 6 runs (105 atoms): 443 to 688 s each on 16 vCPUs (AMD EPYC, Intel Xeon).", "melt and quench of the insulator on the channel with PET-MAD, 10 runs (292 atoms): 711 to 6,301 s each on 16 vCPUs (AMD EPYC, Intel Xeon).", "r²SCAN relaxation of the stack in the DFT code, 10 runs (382 atoms): 344 to 1,364 s each on 16 vCPUs (AMD EPYC, Intel Xeon)."]}